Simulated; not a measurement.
{"formula": "BaCu2AlS4", "space_group": "I222", "property": "relaxed structure and formation energy", "method": {"name": "r²SCAN", "program": "dft", "known_error": "On compounds other than oxides and halides in our tests, it missed measured formation enthalpies by 0.06 eV per atom and volumes by 1.6% on average. Its competing phases and elements may have used any of our builds. Put on one zero, their energies agreed within 0.13 meV per atom in nine of ten, but about one magnetic run in fifty ended in another state."}, "notes": ["DFT took every step of the relaxation. No distortion of lower symmetry was looked for, except any that an order of spins or orbitals brings, so the crystal may be unstable against one.", "The hull is built from a list of measured and predicted phases of these elements, in the same method. Most of those were relaxed by a learned potential and then loosely by DFT, which in a few left the potential's cell as it was.", "In our tests the cohesive energies of 22 transition metals missed by 0.4 eV per atom on average, and a compound carries its elements' errors in proportion.", "The formation energy is relative to bcc Ba, fcc Cu, fcc Al and orthorhombic S₈.", "Our list of phases has no other structure of this formula, so none was compared."], "caution": "Some of these results are doubtful; see the notes after them.", "structure": {"cell": {"a": 6.259, "b": 7.127, "c": 7.968}, "sites": [["Ba", "2a", 0, 0, 0], ["Cu", "4j", 0, 0.5, 0.1593], ["Al", "2c", 0, 0, 0.5], ["S", "8k", 0.2149, 0.1784, 0.3382]], "relaxed_in": "r²SCAN", "before_relaxation": {"source": "a calculated one from the Alexandria database", "space_group": "I222", "cell": {"a": 6.286, "b": 7.147, "c": 8.052}, "sites": [["Ba", "2a", 0, 0, 0], ["Cu", "4j", 0, 0.5, 0.1618], ["Al", "2c", 0, 0, 0.5], ["S", "8k", 0.2141, 0.1792, 0.3381]]}}, "values": {"formation_energy_eV_per_atom": -1.117, "energy_above_hull_meV_per_atom": 78, "cohesive_energy_eV_per_atom": 4.27, "band_gap_eV": 0.0, "states_at_fermi_level_per_eV_per_atom": 0.11, "unenhanced_sommerfeld_coefficient_mJ_per_K2_per_mol_of_atoms": 0.25, "density_g_per_cm3": 3.92, "volume_Å3_per_atom": 22.21, "magnetic_order": "antiferromagnetic", "kind_of_order_is_decided_in_this_method": false, "net_moment_μB_per_formula_unit": 0.0, "dimensions_of_bonding": 3, "is_polar": false, "nearest_neighbours_Å": {"Cu–S": 2.19, "Al–S": 2.26, "Ba–S": 3.18}, "neighbours": {"Ba": "8 S (4 at 3.18 and 4 at 3.27 Å)", "Cu": "4 S (2 at 2.19 and 2 at 3.02 Å, the nearest two 179° apart) and 1 Cu at 2.54 Å [CuS₄, with angles of 85, 94, 124 and 179°; 2 more S at 3.37 Å]", "Al": "4 S at 2.26 Å [AlS₄ tetrahedron]", "S": "2 Cu at 2.19 and 3.02 Å, 1 Al at 2.26 Å and 2 Ba at 3.18 and 3.27 Å"}, "shortest_distances_of_other_pairs_Å": {"Cu–Al": 3.38, "Ba–Cu": 3.78, "Ba–Al": 3.98}, "lowest_mixture_of_other_formulas": [{"formula": "BaCu3S3", "space_group": "Pm-3n", "share_of_atoms": 0.438, "formation_energy_eV_per_atom": -0.911, "structure_is_from": "Alexandria"}, {"formula": "BaAl2S4", "space_group": "Fddd", "share_of_atoms": 0.438, "formation_energy_eV_per_atom": -1.736, "structure_is_from": "OQMD"}, {"formula": "CuS", "space_group": "R-3m", "share_of_atoms": 0.125, "formation_energy_eV_per_atom": -0.293, "structure_is_from": "our own calculations"}], "energy_above_that_mixture_meV_per_atom": 78}, "notes_on_the_results": {"notes": ["The states at the Fermi level are averaged over about 0.1 eV. Its bands overlap so little that this average may be what gives it most of them, so they and the Sommerfeld coefficient are only rough.", "Through its 8 S, Ba shares edges with 8 Cu and 2 Al, and corners with 8 Ba and 4 Al. Through its 4 S, Cu shares edges with 4 Ba, and corners with 4 Cu (Cu–S–Cu 144°) and 4 Al. Through its 4 S, Al shares edges with 2 Ba, and corners with 4 Ba and 8 Cu.", "The CuS in the mixture lies 8 meV per atom below a measured form, which is in space group P6_3/mmc (COD 9009723).", "The magnetic order is undecided, since the lowest states are too close to rank with confidence. DFT often gives a metal weak moments that the real one lacks, so this one's may not be real.", "Any gap is under 0.05 eV, as the valence and conduction bands touch or nearly do. They are at most 0.04 eV apart.", "Its bands, in r²SCAN, touch or overlap only slightly, and that functional can close a real gap."]}, "run_times": {"relaxation_and_ground_state": ["The learned potential PET-MAD, first guess at the structure, which DFT may not use (8 atoms): 14 s on 4 vCPUs (AMD EPYC).", "r²SCAN single point, 11 runs (8 atoms): from 12 s (192 k-points, light settings) to 41 s (192 k-points, spin-polarised, light settings) on 4 vCPUs (AMD EPYC), summing to 4.1 min.", "r²SCAN single point, 13 runs (spin-polarised): from 10 s (16 atoms, 96 k-points, light settings) to 26 s (16 atoms, 256 k-points) on 16 vCPUs (AMD EPYC), summing to 2.9 min.", "r²SCAN relaxation, 11 runs: from 11 s (8 atoms, 96 k-points, spin-polarised, 4 steps) to 37 s (8 atoms, 8×8×8 k-mesh, spin-polarised, 5 steps) on 16 vCPUs (AMD EPYC), summing to 3.9 min.", "r²SCAN single point with band energies, 3 runs (16 atoms, 256 k-points, spin-polarised): from 30 s (bands at 23 k-points) to 55 s (bands at 144 k-points) on 16 vCPUs (AMD EPYC), summing to 1.9 min.", "Together these used 2.6 vCPU-hours."]}}